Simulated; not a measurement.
{"formula": "BiScO3", "space_group": "P2_1/c", "property": "lattice thermal conductivity", "of": {"temperature_K": 300}, "method": {"name": "the phonons' Boltzmann equation with three-phonon, four-phonon and isotope scattering, and wave-like tunnelling between branches, on forces from r²SCAN", "program": "The DFT code, phono3py 4.13 and FourPhonon 1.3, with our own scripts for the force constants", "known_error": "In our tests near 300 K, some in PBEsol, crystals that were too anharmonic for this method or had imaginary modes came out at 0.3 to 4 times the measured value."}, "notes": ["The crystal is taken as perfectly ordered, and any mixing of its elements on one kind of site, as in a solid solution, would usually lower the conductivity, and greatly if their masses differ widely.", "Wavevectors q are in the reciprocal axes of the conventional cell.", "The vibrations are calculated without spin–orbit coupling, which can shift them with such heavy atoms.", "The remaining notes are on the crystal's structure and ground state.", "With spin–orbit coupling a gap in r²SCAN is usually too narrow, so it needn't be nearer the real one than the gap without."], "caution": "Some of these results are doubtful; see the notes after them.", "values": {"conductivity_W_per_m_K": null}, "structure": {"cell": {"a": 6.638, "b": 5.567, "c": 7.676, "beta": 99.14}, "sites": [["Bi", "4e", 0.1436, 0.2184, 0.142], ["Sc", "4e", 0.4257, 0.7434, 0.0707], ["O", "4e", 0.1297, 0.6558, 0.5783], ["O", "4e", 0.2898, 0.0796, 0.4495], ["O", "4e", 0.4953, 0.5939, 0.3317]], "relaxed_in": "r²SCAN", "starting_structure": "a calculated one from the Alexandria database"}, "ground_state": {"method": "r²SCAN", "program": "dft", "energy_above_hull_meV_per_atom": 57, "magnetic_order": "none"}, "notes_on_the_results": {"notes": ["The conductivity isn't settled, since at 300 K the calculated widths of its phonons are on average 9.6% of their frequencies, and we trust this perturbation theory only up to 8%. The fitted force constants give no imaginary phonon.", "The solution itself came to 1.47 W/(m K), as a mean over directions. That and the figures below may be far off, and count as no values. In our tests, crystals that were too anharmonic mostly came out at 0.4 to 0.9 times their measured conductivities, but CuI at 4 times. The force constants were fitted to the forces in 70 randomly displaced supercells, with Born charges found by perturbation theory with r²SCAN.", "By direction, the solution came to 1.45 W/(m K) along a, 1.42 along b and 1.56 along c.", "The heat capacity is 2.41 MJ/(m³ K). In displacements as large as classical thermal motion's, the cubic forces are 15% of the harmonic ones. The strongest bonds set that figure, which says little of a loosely held atom. Over all the modes, most of which carry little heat, the phonons' widths are on average 9.6% of their frequencies. Four-phonon collisions make 24% of the scattering of those that carry the heat.", "Half of the heat is carried by phonons below 33 cm⁻¹, and nine tenths below 343, in a spectrum that reaches 638. Half is carried by free paths of over 16 nm, in modes that hold 0.31% of the heat capacity. Half is carried by phonons that are faster than 2.3 km/s, and half by those that live longer than 7.1 ps. These medians follow whichever modes still carry the heat, so more scattering can raise them.", "By frequency, in steps of 50 cm⁻¹ from zero, the shares of the heat are 65, 10, 2, 5, 4, 2, 3, 2 and 2%, with 5% above 450. By branch, counted from the lowest at each wavevector, the first 6 carry 28, 23, 16, 2, 1 and 1%, and the other 54 together 29%.", "These are the 8 modes with the largest shares of the heat on this mesh of 315 wavevectors, each with its number of equivalent wavevectors, its frequency, speed and lifetime, and their joint share: branch 1 at q = (1/7, 0, 0), ×2, 18 cm⁻¹, 3.0 km/s, 61 ps, 10.1%; branch 3 at q = (1/7, 0, 0), ×2, 29 cm⁻¹, 4.2 km/s, 21 ps, 6.8%; branch 2 at q = (1/7, 0, 0), ×2, 20 cm⁻¹, 2.8 km/s, 35 ps, 4.8%; branch 2 at q = (0, 1/9, 0), ×2, 20 cm⁻¹, 3.0 km/s, 28 ps, 4.1%; branch 2 at q = (0, 0, 1/5), ×2, 23 cm⁻¹, 2.7 km/s, 19 ps, 3.2%; branch 1 at q = (0, 1/9, 1/5), ×4, 29 cm⁻¹, 2.6 km/s, 13 ps, 3.1%; branch 3 at q = (0, 0, 1/5), ×2, 39 cm⁻¹, 3.7 km/s, 8.1 ps, 2.5%; branch 3 at q = (0, 1/9, 0), ×2, 31 cm⁻¹, 4.2 km/s, 8.2 ps, 2.4%. The modes nearest Γ also stand for the longer waves that the mesh misses, so their shares, and those of the lowest frequencies, depend on the mesh. The four-phonon rates are sampled at random, so the lifetime and share of a mode that is scattered mostly that way can be far off.", "It would be 34% higher without four-phonon scattering, the same with one isotope of each element, and the same by relaxation times. Tunnelling between modes gives 40% of it, or 0.58 W/(m K), which is left out of the shares of the heat above. Our own correction for the longest sound waves, which phono3py's mesh samples poorly, gives 12% of the conductivity. In grains of 100 nm, whose walls scatter every phonon, it is 1.24 W/(m K), or 84% as much. That includes 0.58 W/(m K) of tunnelling, which was calculated again with the walls' scattering added to the modes' widths. Of the heat in those grains, tunnelling aside, half is carried below 44 cm⁻¹ and nine tenths below 387, and the lowest three branches carry 56%. With tunnelling, the conductivity within such a grain is 1.11 W/(m K) along a, 1.28 along b and 1.34 along c. Tunnelling isn't calculated again for the mean values without four-phonon scattering and with one isotope of each element, but is held at 0.58 W/(m K).", "By the fitted force constants, the lowest optical mode at Γ is 49 cm⁻¹, with 88% of its kinetic energy on Bi; and the lowest mode of the waves that double the cell, at q = (1/2, 0, 0), is 43 cm⁻¹, moving the atoms mostly along a, with 91% of its kinetic energy on Bi. A mode can be low because its atoms are heavy, so these shares needn't show which atom is held most loosely.", "At 300 K its phonons are strongly damped. Heat then also shifts their frequencies, which is left out, and can change the value by a third or more.", "A separate calculation of its harmonic spectrum, by frozen waves, found no imaginary mode at its own wavevectors.", "The remaining notes are on the crystal's structure and ground state.", "Another structure of this formula, one from the Materials Project in space group C2/c, lies 31 meV per atom below the crystal.", "Without spin–orbit coupling, a wide gap in r²SCAN of an oxide of Bi is typically within about 10% of the measured edge of absorption."]}, "run_times": {"this_property": ["Drawing of randomly displaced supercells: 2 s on 4 vCPUs (AMD EPYC).", "r²SCAN single point, 68 runs: from 5 s (60 atoms, 6 k-points) to 28 s (100 atoms, 6 k-points) on 16 vCPUs, summing to 16 min.", "r²SCAN single point, 6 runs (60 atoms, 4 k-points): 12 to 14 s each on 4 vCPUs (AMD EPYC), summing to 79 s.", "r²SCAN DFPT permittivity and Born charges with their ground state (20 atoms, 36 k-points, further k-points of its own for the field's response): 21 s on 16 vCPUs (Intel Xeon).", "phono3py and FourPhonon, phonon Boltzmann transport with three-phonon scattering and randomly sampled four-phonon processes, after a fit of force constants to given forces (20 atoms, 315 three-phonon q-points): 5.6 min on 16 vCPUs (Intel Xeon).", "Together these used 5.8 vCPU-hours."]}}